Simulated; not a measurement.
{"formula": "Cs2SrBr2Cl2", "space_group": "I4/mmm", "property": "electric field gradients and quadrupole couplings", "method": {"name": "r²SCAN+rVV10", "program": "dft", "known_error": "In our tests on 74 crystals, 83 quadrupole couplings of various elements lay typically 10% from the measured ones, and within 25% four times in five, though small ones can be far off."}, "notes": ["The gradients are for atoms at rest. Vzz is the tensor's principal value of largest size. A coupling is the size of eQVzz/h, for the isotope's tabulated quadrupole moment Q (Stone, IAEA, INDC(NDS)-0833, 2021).", "The remaining notes are on the crystal's structure and ground state.", "The gap of a halide in r²SCAN+rVV10 is typically 25 to 35% too narrow, by our tests."], "caution": "Some of these results are doubtful; see the notes after them.", "values": {"sites": {"Cs": {"Vzz_1e21_V_per_m2": -2.03, "asymmetry": 0.0, "isotope": "133Cs", "quadrupole_coupling_size_MHz": 0.169, "highest_NQR_line_MHz": 0.036}, "Sr": {"Vzz_1e21_V_per_m2": 1.36, "asymmetry": 0.0, "isotope": "87Sr", "quadrupole_coupling_size_MHz": 10.0, "highest_NQR_line_MHz": 1.67}, "Br": {"Vzz_1e21_V_per_m2": 1.25, "asymmetry": 0.0, "isotope": "79Br", "quadrupole_coupling_size_MHz": 9.35, "highest_NQR_line_MHz": 4.68}, "Cl": {"Vzz_1e21_V_per_m2": -1.11, "asymmetry": 0.92, "Vzz_axis": "along c", "isotope": "35Cl", "quadrupole_coupling_size_MHz": 2.19, "highest_NQR_line_MHz": 1.24}}}, "structure": {"cell": {"a": 5.58, "c": 18.066}, "sites": [["Cs", "4e", 0, 0, 0.362], ["Sr", "2a", 0, 0, 0], ["Br", "4e", 0, 0, 0.1664], ["Cl", "4c", 0, 0.5, 0]], "relaxed_in": "r²SCAN+rVV10", "starting_structure": "a calculated one, made by putting other elements into a structure from the Materials Project or the Crystallography Open Database and relaxing it with the learned potential PET-OMat"}, "ground_state": {"method": "r²SCAN+rVV10", "program": "dft", "energy_above_hull_meV_per_atom": 29, "magnetic_order": "none"}, "notes_on_the_results": {"notes": ["By Löwdin's projections, Cl's p orbital along the axis of Vzz holds 1.84 electrons, and the two across it 1.82 each on average. These counts move charge from anions to cations, so they compare only between sites with like neighbours, and to about 0.03 electron. In our tests an imbalance of under 0.2 electron followed the gradient poorly.", "Where the asymmetry is near 1, Vzz's sign and axis say little."]}, "run_times": {"this_property": ["r²SCAN+rVV10 single point with electric field gradients (7 atoms, 147 k-points): 19 s on 4 vCPUs (Intel Xeon).", "r²SCAN+rVV10 single point (7 atoms, 147 k-points): 24 s on 4 vCPUs (Intel Xeon).", "Together these used 2.9 vCPU-minutes."]}}